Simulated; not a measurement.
{"formula": "YbGa2", "space_group": "P6/mmm", "property": "optical response and colour of a metal", "method": {"name": "r²SCAN", "program": "dft", "known_error": "In our tests on 21 metals, its reflectance near 633 nm missed the measured one by 4 percentage points in the median, but by 19 to 28 in copper, TiN and AuAl₂, and in an earlier test by 38 in VN."}, "notes": ["The spectrum is that of independent particles, without local fields or spin–orbit coupling. The free electrons' damping isn't calculated, but taken as 0.1 eV. The transitions between bands are smeared by 0.1 eV, and their lifetimes, which would smooth peaks and dips, are left out.", "A reflectance is a flat surface's at normal incidence, and the colour is that of its mirror reflection in daylight. They and ε are means over polarisations. The film is free-standing and has that mean ε, and the sunlight is AM1.5G. The sphere is far smaller than the wavelength, and a value for a range is a mean over photon energy. The dip is the lowest clear local minimum from 390 to 750 nm, and its place is only rough.", "Correlation, which makes the electrons of a narrow f band heavier, is left out, so the real plasma energies are probably lower. r²SCAN misplaces the f levels of Yb, so the transitions from or to them are unreliable.", "The lowest plasmon is taken as the first energy at which ε₁ rises through zero with an ε₂ under 2, or under 5 if that zero is sharp. The strongest peak of energy loss can lie far higher. Over 8 eV ε₁ often grazes zero, so the plasmon can be many eV wide, and another zero could have counted. Its energy hasn't been tested against measurement.", "The remaining notes are on the crystal's structure and ground state.", "A real form can lie above another if it is made at high pressure or temperature. DFT can also misrank two forms, as r²SCAN puts rutile above anatase, and hcp Co above bcc.", "r²SCAN binds trivalent Yb too weakly, by about 0.6 eV for each Yb atom beyond its usual error, and divalent YbCl₂ by 0.4, in our tests against measurement. It also puts Yb's filled 4f levels too high, which narrows the gap of a compound of divalent Yb or closes it."], "caution": "The crystal's structure or ground state is in some doubt; see the notes after the results.", "structure": {"cell": {"a": 4.323, "c": 3.787}, "sites": [["Yb", "1a", 0, 0, 0], ["Ga", "2d", "1/3", "2/3", 0.5]], "relaxed_in": "r²SCAN", "starting_structure": "a calculated one from the Materials Project"}, "values": {"unscreened_plasma_energy_of_free_electrons_eV": 4.98, "least_unscreened_plasma_energy_over_polarisations_eV": 4.38, "polarisation_of_plasmon_and_onset": "along c", "lowest_plasmon_eV": 13.51, "interband_onset_eV": null, "reflectance_percent": {"450 nm": 58, "550 nm": 59, "633 nm": 51, "650 nm": 49}, "permittivity_at_633_nm": {"ε1": 8.4, "ε2": 14}, "dip_in_reflectance": {"wavelength_nm": 710, "reflectance_percent": 45}, "interband_ε2": {"0.5 eV": 91, "0.75 eV": 46, "1 eV": 21, "1.25 eV": 14, "1.5 eV": 10, "2 eV": 15, "3 eV": 9.0, "5 eV": 7.2}, "colour_CIELAB": {"L*": 80, "a*": -6, "b*": 0, "C*": 6}, "sunlight_absorbed_by_an_opaque_piece_percent": 38, "daylight_through_a_10_nm_film_percent": 20, "width_of_hyperbolic_range_eV": 0.0, "absorption_of_a_small_sphere_in_water_um2_per_um3": {"400 to 700 nm": 19, "700 to 1350 nm": 7.2}, "mean_interband_ε2_from_800_to_2500_nm": 33}, "ground_state": {"method": "r²SCAN", "program": "dft", "energy_above_hull_meV_per_atom": 37, "magnetic_order": "none"}, "notes_on_the_results": {"notes": ["The free electrons' plasma energy is 4.98 eV (4.4 across c and 6.0 along c). The plasmon is given for light polarised along c, where the crystal conducts best. That polarisation's ε₁ first rises through zero at 5.37 eV, but with an ε₂ of 3.4 that is too damped to count as a plasmon. With such a loss a zero counts only if its width is under a fifth of its energy, and this one's width is 1.33 eV. The lowest zero that is sharp, or has little loss, is the plasmon at 13.51 eV.", "Up to 8 eV, the mean ε₂ of the transitions between bands has local peaks of 94 at 0.5 eV, 27 at 2.3 eV and 13 at 3.9 eV. For light polarised along c, the ε₂ of the transitions between bands is already over 1 at 0.3 eV, the lowest energy that is looked at, so no onset is given. A clear window, in which it stays under 1 just above the plasmon, is looked for only where the plasmon lies under 5 eV.", "At 633 nm, by axis, ε is 17 + 16i across c and −7.8 + 10i along c. Depending on the polarisation, it reflects 46% across c and 63% along c, a contrast of 17 points.", "Between 0.5 and 5 eV, a small sphere of it in water absorbs with its most prominent peak at 3.14 eV, where its cross-section for each volume is 39 μm² per μm³ and ε is −2.0 + 7.0i. By 5 eV that cross-section has risen further, to 66. The sphere's plasmon needs ε₁ near −3.5 and a small ε₂.", "From 5.37 eV to 6.39 eV, ε₁ is negative for one polarisation and positive for another, and that is the widest of several such stretches. But to count as hyperbolic it has to be larger in size than ε₂ in both, and no such range is 0.05 eV wide. Within that stretch it comes nearest at 5.68 eV, where ε is −4.9 + 5.2i across c and 1.0 + 4.3i along c.", "The remaining notes are on the crystal's structure and ground state.", "The crystal lies 37 meV per atom above another structure of this formula, a measured one (COD 4303251) in space group P6_3/mmc.", "Spin–orbit coupling takes the ground state's density of states at the Fermi level from 0.67 to 1.27 per eV per atom. So large a change may come from a sharp peak, and is then unreliable."]}, "run_times": {"this_property": ["r²SCAN single point with independent-particle optics (3 atoms, 1,200 k-points, 50 bands, k·p interpolation between the k-points): 94 s on 4 vCPUs (AMD EPYC)."]}}